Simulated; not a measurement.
{"formula": "GdNi2", "space_group": "Fd-3m", "property": "Bader charges", "method": {"name": "r²SCAN, with Bader's analysis of the density", "program": "our DFT code", "known_error": "In our tests on over 100 crystals, our DFT code's and VASP's mean charges of an element differed by 0.01 e in the median, and by about 0.3 e at most, in perchlorates, where our DFT code's match a calculation with all the electrons."}, "notes": ["A Bader charge is not an oxidation state: in a salt it's usually smaller, and in an alloy it also counts how the atoms share the space.", "Our own script averages the atoms' charges, and gives any maximum of the density on a bond between two like atoms of a non-metal or metalloid to those atoms.", "Electrons between the atoms, as in an electride, count as an atom's unless the density has a maximum there.", "The remaining notes are on the crystal's structure and ground state.", "r²SCAN can choose the wrong magnetic order in a metal."], "values": {"mean_charges_e": {"Gd": 1.28, "Ni": -0.64}, "mean_basin_volumes_Å3": {"Gd": 16.2, "Ni": 14.7}}, "structure": {"origin_choice": 2, "cell": {"a": 7.146}, "sites": [["Gd", "8a", 0.125, 0.125, 0.125], ["Ni", "16d", 0.5, 0.5, 0.5]], "relaxed_in": "r²SCAN", "starting_structure": "a calculated one from the Materials Project"}, "ground_state": {"method": "r²SCAN", "program": "our DFT code", "energy_above_hull_meV_per_atom": 0, "magnetic_order": "ferromagnetic"}, "run_times": {"this_property": ["Our DFT code, r²SCAN single point with Bader charges (6 atoms, 1,024 k-points, spin-polarised): 33 s on 4 vCPUs (AMD EPYC)."]}}